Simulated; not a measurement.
{"formula": "KAg2MnBr6", "space_group": "P1", "property": "relaxed structure and formation energy", "method": {"name": "r²SCAN+U+rVV10 (U = 1.7 eV on Mn)", "program": "dft", "known_error": "On oxides and halides with a U in our tests, it missed measured formation enthalpies by 0.03 eV per atom and volumes by 2% on average. Its competing phases and elements may have used any of our builds. Put on one zero, their energies agreed within 0.13 meV per atom in nine of ten, but about one magnetic run in fifty ended in another state."}, "notes": ["A learned potential took the relaxation's first steps, and DFT finished it. No distortion of lower symmetry was looked for, except any that an order of spins or orbitals brings, so the crystal may be unstable against one.", "The hull is built from a list of measured and predicted phases of these elements, in the same method. Most of those were relaxed by a learned potential and then loosely by DFT, which in a few left the potential's cell as it was.", "The energies of the metals with a U, and of O₂, F₂ and Cl₂, each have a shift that is fitted to measured formation enthalpies.", "A label such as Ag1 counts that element's sites, in the structure's order.", "The formation energy is relative to bcc K, fcc Ag, Mn's fitted energy and solid Br₂.", "Our list of phases has no other structure of this formula, so none was compared.", "Its gap is called direct or indirect in the zone of the magnetic cell, which is twice as large as the crystal's primitive cell and folds its bands.", "In our tests on five chlorides and bromides, the gap in r²SCAN with a U was up to 1.5 eV too narrow.", "r²SCAN+U+rVV10 can choose the wrong magnetic order, or give one to a crystal that really has none."], "caution": "Some of these results are doubtful; see the notes after them.", "structure": {"cell": {"a": 6.742, "b": 6.757, "c": 7.882, "alpha": 83.61, "beta": 74.49, "gamma": 63.5}, "sites": [["K", "1a", 0, 0, 0], ["Ag", "1a", 0.142, 0.0445, 0.4964], ["Ag", "1a", 0.8046, 0.6947, 0.5025], ["Mn", "1a", 0.4777, 0.3615, 0.5002], ["Br", "1a", 0.1063, 0.3496, 0.7145], ["Br", "1a", 0.2039, 0.6931, 0.3112], ["Br", "1a", 0.4374, 0.6631, 0.7128], ["Br", "1a", 0.5197, 0.0647, 0.2843], ["Br", "1a", 0.7426, 0.0351, 0.6939], ["Br", "1a", 0.8409, 0.3926, 0.2865]], "relaxed_in": "r²SCAN+U+rVV10 (U = 1.7 eV on Mn)", "before_relaxation": {"source": "a calculated one from the Alexandria database", "space_group": "P1", "cell": {"a": 6.893, "b": 7.297, "c": 8.086, "alpha": 79.79, "beta": 66.67, "gamma": 64.07}, "sites": [["K", "1a", 0, 0, 0], ["Ag", "1a", 0.1144, 0.0412, 0.452], ["Ag", "1a", 0.8295, 0.7164, 0.5507], ["Mn", "1a", 0.4787, 0.3677, 0.531], ["Br", "1a", 0.0982, 0.4006, 0.7475], ["Br", "1a", 0.2278, 0.6946, 0.2899], ["Br", "1a", 0.4492, 0.6445, 0.6915], ["Br", "1a", 0.4955, 0.1111, 0.3553], ["Br", "1a", 0.7097, 0.0686, 0.7335], ["Br", "1a", 0.8343, 0.3747, 0.2926]]}}, "values": {"formation_energy_eV_per_atom": -0.924, "energy_above_hull_meV_per_atom": 51, "band_gap_eV": 0.11, "gap_is_direct": false, "least_direct_gap_eV": 0.15, "density_g_per_cm3": 4.23, "volume_Å3_per_atom": 30.96, "magnetic_order": "antiferromagnetic", "kind_of_order_is_decided_in_this_method": true, "net_moment_μB_per_formula_unit": 0.0, "dimensions_of_bonding": 3, "is_polar": true, "nearest_neighbours_Å": {"Mn–Br": 2.64, "Ag–Br": 2.67, "K–Br": 3.21}, "neighbours": {"K": "6 Br at 3.21 to 3.28 Å [KBr₆ trigonal prism]", "Ag1": "6 Br at 2.70 to 3.13 Å [AgBr₆ octahedron, uneven bonds, angles 82 to 95°]", "Ag2": "6 Br at 2.67 to 3.07 Å [AgBr₆ octahedron, uneven bonds, angles 83 to 94°]", "Mn": "6 Br at 2.64 to 2.77 Å [MnBr₆ octahedron]", "Br1, Br2, Br5 and Br6": "1 Mn at 2.65 to 2.77 Å, 2 Ag at 2.69 to 3.01 Å and 1 K at 3.21 to 3.28 Å", "Br3 and Br4": "1 Mn at 2.64 to 2.66 Å, 2 Ag (1 at 2.67 to 2.70 and 1 at 3.07 to 3.13 Å) and 1 K at 3.25 to 3.28 Å"}, "shortest_distances_of_other_pairs_Å": {"Ag–Mn": 3.75, "K–Ag": 3.84, "Ag–Ag": 3.93}, "lowest_mixture_of_other_formulas": [{"formula": "KAgBr3", "space_group": "Pnma", "share_of_atoms": 0.375, "formation_energy_eV_per_atom": -1.013, "structure_is_from": "Alexandria"}, {"formula": "Ag5Br6", "space_group": "C2/m", "share_of_atoms": 0.275, "formation_energy_eV_per_atom": -0.418, "structure_is_from": "Alexandria"}, {"formula": "MnBr2", "space_group": "P-3m1", "share_of_atoms": 0.225, "formation_energy_eV_per_atom": -1.259, "structure_is_from": "the Materials Project"}, {"formula": "KMnBr3", "space_group": "Pnma", "share_of_atoms": 0.125, "formation_energy_eV_per_atom": -1.572, "structure_is_from": "the Materials Project"}], "energy_above_that_mixture_meV_per_atom": 51}, "notes_on_the_results": {"notes": ["The crystal's relaxation moved far from the starting structure.", "Through its 6 Br, each Ag shares edges with 3 Ag and 3 Mn. Through its 6 Br, Mn shares edges with 6 Ag. That count leaves out K.", "Occupations of the d shells' natural orbitals, out of 1 for each spin, with U = 1.7 eV on Mn: Mn, majority 1.00 × 4, 0.99 and minority 0.11, 0.09, 0.02 × 3.", "The electrons with a U may settle in several states, and this is the lowest that a search found in this cell."]}, "run_times": {"relaxation_and_ground_state": ["The learned potential PET-OMat, first guess at the structure, which DFT may not use (10 atoms): 11 s on 4 vCPUs (AMD EPYC).", "r²SCAN+U+rVV10 single point, 33 runs (spin-polarised): from 10 s (10 atoms, 100 k-points, light settings) to 6.4 min (20 atoms, 160 k-points) on 16 vCPUs, summing to 25 min.", "r²SCAN+U+rVV10 search for the lowest filling of the orbitals, 2 runs (spin-polarised, light settings): 73 s (20 atoms, 6 k-points) and 80 s (10 atoms, 12 k-points) on 4 vCPUs (Intel Xeon).", "r²SCAN+U+rVV10 relaxation, 3 runs (spin-polarised): from 50 s (10 atoms, 140 k-points, 2 steps) to 16 min (20 atoms, 160 k-points, 5 steps) on 16 vCPUs (Intel Xeon), summing to 18 min.", "r²SCAN+U+rVV10 single point with band energies, 3 runs (20 atoms, 160 k-points, spin-polarised): from 1.9 min (bands at 15 k-points) to 9.2 min (bands at 127 k-points) on 16 vCPUs (Intel Xeon), summing to 13 min.", "Together these used 15 vCPU-hours."]}}